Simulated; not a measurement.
{"formula": "Nb3W2Mo", "space_group": "Cmmm", "property": "plasma frequency and Fermi velocity", "method": {"name": "r²SCAN", "program": "The DFT code and BoltzTraP2 26.3.1", "known_error": "In our tests on 28 metals, its plasma frequencies missed the measured ones by 13% in the median and were mostly too high, most of all in the magnets Fe and FeSn, at 1.7 and 2.6 times the measured."}, "notes": ["BoltzTraP2 interpolated the bands from 8961 irreducible k-points. The sums over the Fermi surface are at 300 K, without spin–orbit coupling. The plasma frequency is Drude's, unscreened. All electrons are taken to have one mean free path λ, which isn't calculated. Correlations that make electrons heavier are left out."], "values": {"plasma_frequency_eV": 7.51, "rms_fermi_velocity_1e5_m_per_s": 8.32, "resistivity_times_mean_free_path_1e-16_ohm_m2": 7.65, "lowest_plasma_frequency_eV": 7.29, "highest_plasma_frequency_eV": 7.89, "resistivity_times_mean_free_path_along_best_axis_1e-16_ohm_m2": 6.97, "resistivity_times_mean_free_path_along_worst_axis_1e-16_ohm_m2": 8.1}, "structure": {"cell": {"a": 4.558, "b": 13.673, "c": 6.453}, "sites": [["Nb", "4k", 0, 0, 0.2503], ["Nb", "8n", 0, 0.333, 0.2509], ["W", "2b", 0.5, 0, 0], ["W", "2c", 0.5, 0, 0.5], ["W", "4i", 0, 0.1668, 0], ["Mo", "4j", 0, 0.1661, 0.5]], "relaxed_in": "r²SCAN", "starting_structure": "a calculated one from the Alexandria database"}, "ground_state": {"method": "r²SCAN", "program": "dft", "energy_above_hull_meV_per_atom": 17, "magnetic_order": "none"}, "notes_on_the_results": {"notes": ["The plasma frequency is 7.89 eV along c, 7.33 along a and 7.29 along b, with a root mean square of 7.51. On their own k-mesh, these sums have 0.52 states per eV and atom at the Fermi level.", "The resistivity times λ is 6.97 × 10⁻¹⁶ Ω m² along c, 8.00 along a and 8.10 along b, with a harmonic mean of 7.65."]}, "run_times": {"this_property": ["r²SCAN single point with band energies, 21 runs (12 atoms, 216 k-points): from 12 s (bands at 80 k-points) to 38 s (bands at 1,120 k-points) on 16 vCPUs (AMD EPYC), summing to 10 min.", "BoltzTraP2, band interpolation and Boltzmann transport, 4 runs (12 atoms): from 9 s (11 bands, 80 irreducible k-points) to 17 s (12 bands, 1,197 irreducible k-points) on 4 vCPUs (AMD EPYC), summing to 53 s.", "BoltzTraP2, band interpolation and Boltzmann transport, 2 runs (12 atoms, 12 bands): 42 s (3,210 irreducible k-points) and 7.5 min (8,961 irreducible k-points) on 32 vCPUs (AMD EPYC).", "Together these used 7.1 vCPU-hours."]}}